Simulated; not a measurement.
{"formula": "AgCuAl2O4", "space_group": "P-6m2", "property": "point defect", "of": {"defect": "N on O's site", "site": ["O", "2g", 0, 0, 0.1794]}, "method": {"name": "DD-RSH-CAM supercell at one k-point, with the atoms held where r²SCAN left them after a search in PBEsol, and corrected for its size", "program": "VASP 6.6.1, with our DFT code for the band gap and the permittivities, and pydefect 0.10.1 for the correction", "known_error": "Four deep acceptors' levels were 0.4 to 1.2 eV deeper than measured."}, "notes": ["Only the nearest neighbours are listed, so longer bonds may be left out.", "The remaining notes are on the crystal's structure and ground state.", "r²SCAN binds monovalent Cu in oxides too weakly against divalent Cu and the metal, by about 0.1 eV for each Cu atom in our test against measurement. So it makes Cu₂O unstable against CuO and Cu, though the real one is stable.", "r²SCAN puts Cu's and Ag's filled d levels too high, so such a compound's gap is typically 0.8 to 1.5 eV too narrow, and can close."], "caution": "Some of these results are doubtful; see the notes after them.", "values": {"host_band_gap_eV": 3.11, "stable_charges": [0, -1], "transition_levels": [{"charges": "0/-1", "above_valence_band_eV": null, "below_conduction_band_eV": null}]}, "structure": {"cell": {"a": 2.864, "c": 11.775}, "sites": [["Ag", "1a", 0, 0, 0], ["Cu", "1d", "1/3", "2/3", 0.5], ["Al", "2i", "2/3", "1/3", 0.2606], ["O", "2g", 0, 0, 0.1794], ["O", "2h", "1/3", "2/3", 0.3421]], "relaxed_in": "r²SCAN", "starting_structure": "a calculated one from the Open Quantum Materials Database"}, "ground_state": {"method": "r²SCAN", "program": "our DFT code", "energy_above_hull_meV_per_atom": 27, "magnetic_order": "none"}, "notes_on_the_results": {"notes": ["Charges from +1 to −1 were calculated, in a supercell of 96 atoms whose images lie 9.9 Å apart. There, at one mean-value k-point, away from Γ, VASP relaxed seven defect structures with PBEsol, and then, with r²SCAN, the best at each charge that the defect held. A relaxation stops, often at its first step in the second functional, once it is predicted to gain under 4 meV more in the first or 8 meV in the second, and that gain is counted. One that runs out of steps may have up to 50 meV left. The size correction (after Kumagai and Oba) uses a static permittivity of 7.4 to 10.7 by axis. Of two sites it is on the one that is lowest at a charge of −1, by 0.15 eV in PBEsol. Its other charges were started only there, and on another site its levels may differ.", "VASP then ran DD-RSH-CAM on two of the defect's structures and on the perfect cell, with the atoms held. Those are the states that were stable in r²SCAN or might become so, and the hybrid hasn't tested any other charge. The valence-band top is the perfect cell's highest level, moved by r²SCAN's step from its k-point to the true top, and the gap of 3.1 eV is DD-RSH-CAM's by our DFT code. DD-RSH-CAM's share of exact exchange falls from 100% at short range to 19% at long range, which is the inverse of the crystal's electronic permittivity, and is half way between at 0.3 Å. In our tests DD-RSH-CAM gives Cu₂O its measured gap, but makes those of CuCl, CuBr and CuI 0.5 to 0.8 eV too wide.", "A carrier that is widely spread in r²SCAN isn't shown to be localised in the hybrid. In so small a cell its exchange with itself and the size correction then make its level too deep, so that isn't settled. In our tests such acceptors came out 0.15 to 0.35 eV deeper than measured.", "As the Fermi level rises through the gap, the defect's charge goes from 0 to −1. (0/−1) isn't settled, and came out 1.83 eV above the valence-band top and 1.28 eV below the conduction-band bottom. No positive state was found to be stable in the gap.", "Counting from the valence-band top, the study from r²SCAN's energies, in HSE06's gap of 2.3 eV, has (0/−1) not settled.", "At a charge of −1, it has 3 Al at 1.90 Å and 1 Ag at 2.02 Å, where O had 3 Al at 1.91 Å and 1 Ag at 2.11 Å. At a charge of 0, with one unpaired electron and 67% of the atoms' spin on five Cu, it has 3 Al at 1.90 Å and 1 Ag at 2.02 Å, where O had 3 Al at 1.91 Å and 1 Ag at 2.11 Å."]}, "run_times": {"this_property": ["Our DFT code, r²SCAN DFPT permittivity and Born charges with their ground state (8 atoms, 300 k-points, further k-points of its own for the field's response): 16 s on 4 vCPUs (AMD EPYC).", "Our DFT code, RPA@r²SCAN dielectric matrix at one q-point with its ground state (8 atoms, 9 k-points, 751 empty bands, 150 eV screening cutoff): 13 s on 4 vCPUs (AMD EPYC).", "Our DFT code, DD-RSH-CAM single point (8 atoms, 300 k-points): 30 s on 16 vCPUs (AMD EPYC).", "Our DFT code, DD-RSH-CAM's screened stand-in single point with band energies (8 atoms, 300 k-points, bands at 4 k-points): 66 s on 16 vCPUs (AMD EPYC).", "Our DFT code, r²SCAN single point (8 atoms, 128 k-points): 7 s on 4 vCPUs (AMD EPYC).", "Our DFT code, HSE06 single point with band energies (8 atoms, 300 k-points, bands at 4 k-points): 55 s on 16 vCPUs (AMD EPYC).", "Our DFT code, r²SCAN single point with band energies (8 atoms, 300 k-points, bands at 4 k-points): 6 s on 4 vCPUs (AMD EPYC).", "Our DFT code, r²SCAN DFPT Γ-point phonons, permittivity and Born charges with their ground state (8 atoms, 300 k-points, further k-points of its own for the field's response): 18 s on 16 vCPUs (AMD EPYC).", "pydefect, finite-size charge corrections, 10 runs: 2 to 5 s each on 4 vCPUs (AMD EPYC), summing to 30 s.", "Its runs, timed or not, include those on the perfect crystal, and the semilocal search for the defect's structures."]}}